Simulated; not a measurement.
{"formula": "C5H5CoN7O2", "space_group": "P2_1/c", "property": "relaxed structure and formation energy", "method": {"name": "r²SCAN+rVV10", "program": "dft", "known_error": "On molecular and organic crystals with hydrogen in our tests, none with a Hubbard U, it put 14 formation energies 0.1 eV per atom below their measured enthalpies, and made volumes 5% too small, on average. Its competing phases and elements may have used any of our builds. Put on one zero, their energies agreed within 0.13 meV per atom in nine of ten, but about one magnetic run in fifty ended in another state."}, "notes": ["The hull is built from a list of measured and predicted phases of these elements, in the same method. Most of those were relaxed by a learned potential and then loosely by DFT, which in a few left the potential's cell as it was.", "In our tests the cohesive energies of 22 transition metals missed by 0.4 eV per atom on average, and a compound carries its elements' errors in proportion.", "The formation energy leaves out zero-point energy, which matters with so much hydrogen.", "An organic compound can lie far above the hull and still keep, since its bonds change only over high barriers.", "The groups are judged by their atoms' distances, and leave out bonds to metals.", "A label such as C1 counts that element's sites, in the structure's order.", "The formation energy is relative to ferromagnetic fcc Co (lower in r²SCAN+rVV10 than its usual form), graphite, O₂ molecules, N₂ molecules and H₂ molecules.", "Our list of phases has no other structure of this formula, so none was compared.", "r²SCAN makes azides too stable beside N₂. In our tests without dispersion, 11 metal azides all came out below their measured formation enthalpies (Gray and Waddington, 1956, Proc. R. Soc. Lond. A 235, 106), by 0.5 to 1.1 eV for each N₃ group. So an azide can seem stable though the real one would release energy by giving off N₂.", "Without a U, the gap in r²SCAN+rVV10 of a compound with moments on an open d shell can be several times too narrow.", "r²SCAN+rVV10 can choose the wrong magnetic order, or give one to a crystal that really has none."], "caution": "Some of these results are doubtful; see the notes after them.", "structure": {"cell": {"a": 6.874, "b": 10.035, "c": 12.651, "beta": 112.61}, "sites": [["Co", "4e", 0.1892, 0.1115, 0.0409], ["C", "4e", 0.2071, 0.1061, 0.2937], ["C", "4e", 0.2064, 0.1995, 0.3752], ["C", "4e", 0.2264, 0.5272, 0.8277], ["C", "4e", 0.2279, 0.053, 0.5105], ["C", "4e", 0.2383, 0.5504, 0.9376], ["O", "4e", 0.1999, 0.0663, 0.8757], ["O", "4e", 0.4867, 0.6114, 0.3877], ["N", "4e", 0.1415, 0.5978, 0.5451], ["N", "4e", 0.1918, 0.195, 0.7195], ["N", "4e", 0.1946, 0.175, 0.1983], ["N", "4e", 0.1998, 0.1808, 0.8251], ["N", "4e", 0.2108, 0.1814, 0.4804], ["N", "4e", 0.243, 0.6841, 0.6063], ["N", "4e", 0.3378, 0.7307, 0.1652], ["H", "4e", 0.2343, 0.6086, 0.7739], ["H", "4e", 0.2339, 0.0315, 0.5955], ["H", "4e", 0.2553, 0.6514, 0.9692], ["H", "4e", 0.3867, 0.5385, 0.3843], ["H", "4e", 0.4305, 0.6559, 0.3136]], "relaxed_in": "r²SCAN+rVV10", "before_relaxation": {"source": "a measured one from the Crystallography Open Database", "space_group": "P2_1/c", "cell": {"a": 7.089, "b": 10.122, "c": 12.685, "beta": 113.08}, "sites": [["Co", "4e", 0.1901, 0.1108, 0.0384], ["C", "4e", 0.2086, 0.1065, 0.2948], ["C", "4e", 0.2092, 0.1985, 0.3742], ["C", "4e", 0.2244, 0.5249, 0.8296], ["C", "4e", 0.2281, 0.0579, 0.5091], ["C", "4e", 0.235, 0.5474, 0.9373], ["O", "4e", 0.2039, 0.0687, 0.8763], ["O", "4e", 0.4934, 0.6028, 0.3838], ["N", "4e", 0.135, 0.5988, 0.5436], ["N", "4e", 0.1949, 0.1973, 0.7197], ["N", "4e", 0.1964, 0.1727, 0.1987], ["N", "4e", 0.2029, 0.184, 0.8251], ["N", "4e", 0.2151, 0.1814, 0.4803], ["N", "4e", 0.2376, 0.6837, 0.6055], ["N", "4e", 0.3361, 0.7344, 0.1637], ["H", "4e", 0.2276, 0.5936, 0.7817], ["H", "4e", 0.2331, 0.0371, 0.5816], ["H", "4e", 0.2471, 0.6337, 0.9644], ["H", "4e", 0.422, 0.534, 0.374], ["H", "4e", 0.455, 0.636, 0.327]]}}, "values": {"formation_energy_eV_per_atom": -0.023, "energy_above_hull_meV_per_atom": 370, "cohesive_energy_eV_per_atom": 4.75, "band_gap_eV": 1.46, "gap_is_direct": true, "least_direct_gap_eV": 1.46, "density_g_per_cm3": 2.09, "volume_Å3_per_atom": 10.07, "magnetic_order": "ferromagnetic", "kind_of_order_is_decided_in_this_method": false, "net_moment_μB_per_formula_unit": 3.0, "covalent_groups_of_non_metals_per_formula_unit": {"C5H3N4O": 1, "H2O": 1, "N3": 1}, "dimensions_of_bonding": 2, "is_polar": false, "nearest_neighbours_Å": {"O–H": 0.97, "C–H": 1.08, "N–N": 1.16, "O–N": 1.32, "C–N": 1.33, "Co–O": 2.06}, "neighbours": {"Co": "2 O at 2.06 and 2.17 Å and 4 N at 2.08 to 2.24 Å [CoO₂N₄ octahedron, angles 79 to 103°; 2 more N at 2.84 to 2.93 Å]", "C1": "1 N at 1.37 Å and 2 C at 1.39 and 1.40 Å", "C2": "2 N at 1.33 and 1.35 Å and 1 C at 1.39 Å", "C3 and C5": "1 H at 1.08 Å and 2 C at 1.38 to 1.41 Å (C–C–C 116 to 122°)", "C4": "1 H at 1.08 Å, 1 N at 1.34 Å and 1 C at 1.41 Å (N–C–C 123°)", "O1": "1 N at 1.32 Å and 1 Co at 2.17 Å (N–O–Co 107°)", "O2": "2 H at 0.97 and 0.99 Å (107° apart) and 1 Co at 2.06 Å", "N1": "1 N at 1.19 Å and 2 Co at 2.11 and 2.13 Å", "N2": "2 N at 1.32 and 1.33 Å (108° apart)", "N3": "1 N at 1.33 Å, 1 C at 1.37 Å (N–N–C 109°) and 1 Co at 2.08 Å", "N4": "1 O at 1.32 Å, 1 N at 1.32 Å and 1 C at 1.35 Å", "N5": "2 C at 1.33 and 1.34 Å (113° apart) and 1 Co at 2.24 Å", "N6": "2 N at 1.16 and 1.19 Å (179° apart)", "N7": "1 N at 1.16 Å", "H1, H2 and H3": "1 C at 1.08 Å", "H4": "1 O at 0.99 Å, facing 1 O at 1.63 Å (O–H···O 173°)", "H5": "1 O at 0.97 Å, facing 1 N at 1.89 Å (O–H···N 174°)"}, "shortest_distances_of_other_pairs_Å": {"Co–Co": 3.28}, "lowest_mixture_of_other_formulas": [{"formula": "C3H6N6", "space_group": "P2_1/c", "share_of_atoms": 0.375, "formation_energy_eV_per_atom": -0.23}, {"formula": "NH4CH2O2N", "space_group": "Ibam", "share_of_atoms": 0.183, "formation_energy_eV_per_atom": -0.731, "structure_is_from": "the Materials Project"}, {"formula": "N2", "space_group": "P4_2/mnm", "share_of_atoms": 0.167, "formation_energy_eV_per_atom": -0.047, "structure_is_from": "the Materials Project"}, {"formula": "C", "share_of_atoms": 0.158}, {"formula": "Co3O4", "space_group": "Fd-3m", "share_of_atoms": 0.117, "formation_energy_eV_per_atom": -1.409, "structure_is_from": "the Materials Project"}], "energy_above_that_mixture_meV_per_atom": 370}, "measured": ["Measured at an unlisted temperature: a = 7.089 Å, b = 10.122 Å, c = 12.685 Å and β = 113.08° (Zhao and Liu, Acta Crystallographica E, 2010; COD 2226599). The relaxed volume is 3.8% smaller. In the measured cell, the relaxed fractional coordinates put every atom but H within 0.12 Å of its measured place, and every H within 0.33 Å. A measured place of H is often rough, above all where it was found with X-rays, which hardly see H and put it too near the atom that it is bonded to.", "Measured: volume 10.47 Å³/atom (293 K, diffraction)."], "notes_on_the_results": {"notes": ["DFT reaches this structure both by itself and after a learned potential has taken the relaxation's first steps. No distortion of lower symmetry was looked for, except any that an order of spins or orbitals brings, so the crystal may be unstable against one.", "Another state ties with parallel spins, which are shown by convention.", "The strongest bonds, judged by their lengths, form layers, and the shortest contact between those is O–H at 1.63 Å. Between atoms other than H it is O–O at 2.62 Å.", "The magnetic order is undecided, since the lowest states are too close to rank with confidence.", "The gap depends on the order: in r²SCAN+rVV10 and on the same k-points, another state, with opposed spins and no net moment, has a gap that is 0.10 eV wider.", "The band gap is direct, at the zone-boundary point k = (0.5, 0, 0). Both edges of the gap belong to the minority spin. The valence bands are as high at a point near k = (0.33, 0, 0.21), to within 0.01 eV. Here k is in the reciprocal axes of the conventional cell."]}, "run_times": {"relaxation_and_ground_state": ["The learned potential PET-OMat, first guess at the structure, which DFT may not use (80 atoms): 22 s on 4 vCPUs (Intel Xeon).", "r²SCAN+rVV10 single point, 3 runs (spin-polarised): from 5 s (160 atoms, 6 k-points, light settings) to 5 s (80 atoms, 12 k-points) on one H100 GPU, summing to 14 s.", "r²SCAN+rVV10 single point, 8 runs (spin-polarised): from 19 s (160 atoms, 4 k-points, light settings) to 1.7 min (80 atoms, 12 k-points) on 16 vCPUs, summing to 6.2 min.", "r²SCAN+rVV10 single point, 11 runs (80 atoms, light settings): from 16 s (12 k-points) to 7.2 min (12 k-points, spin-polarised) on 4 vCPUs, summing to 19 min.", "r²SCAN+rVV10 relaxation, 5 runs (spin-polarised): from 39 s (80 atoms, 16 k-points, 2 steps) to 2.3 min (80 atoms, 54 k-points, 2 steps) on 16 vCPUs, summing to 8.1 min.", "r²SCAN+rVV10 relaxation (80 atoms, 60 k-points, spin-polarised, 2 steps): 7 s on one H100 GPU.", "r²SCAN+rVV10 single point with band energies, 3 runs (80 atoms, 60 k-points, spin-polarised): from 71 s (bands at 10 k-points) to 3.6 min (bands at 61 k-points) on 16 vCPUs, summing to 6.7 min.", "Together these used 6.9 vCPU-hours and 21 s of an H100."]}}